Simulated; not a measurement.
{"formula": "CuNb3O8", "space_group": "P2_1/c", "property": "relaxed structure and ground state", "method": {"name": "PBE0", "program": "dft", "in_general": "The crystal is relaxed with density functional theory in a plane-wave PAW code, using PBE0, a hybrid functional with a quarter of exact exchange, with spin. DFT starts from a learned potential's guess (PET-MAD or PET-OMat) where that lies near the starting structure, and from the starting structure too where the guess goes far. A few collinear magnetic orders are tried wherever a moment survives, and the relaxation keeps the starting symmetry unless such an order lowers it. All this is at 0 K, for perfectly ordered crystals, without zero-point energy, spin–orbit coupling, a Hubbard U or long-range dispersion forces. Here r²SCAN relaxes each crystal first and searches its magnetic orders. PBE0 then relaxes it again on a coarser k-mesh, and its energy is corrected to the usual mesh by the change that r²SCAN shows between the two. In HSE06, where we tested it, that leaves an error of about 2 meV per atom in an insulator, and up to 20 in a metal. Where both functionals give a crystal no moments and a gap of over 0.15 eV, and r²SCAN shows that the coarser mesh displaces its structure, that is corrected in the same way.", "caveats": ["Here k is in the reciprocal axes of the conventional cell. PBE0 is meant for wide gaps. In our tests, those that it put under 5 eV were 0.5 eV too wide on average, though ZnO's and AgCl's were a little too narrow."]}, "structure": {"cell": {"a": 7.573, "b": 5.041, "c": 15.449, "beta": 107}, "sites": [["Cu", "4e", 0.2186, 0.2401, 0.0718], ["Nb", "4e", 0.0168, 0.7374, 0.1662], ["Nb", "4e", 0.254, 0.742, 0.4236], ["Nb", "4e", 0.4943, 0.2331, 0.3322], ["O", "4e", -0.0067, 0.0563, 0.0999], ["O", "4e", 0.0819, 0.5871, 0.7829], ["O", "4e", 0.1456, 0.0604, 0.4473], ["O", "4e", 0.234, 0.6093, 0.1555], ["O", "4e", 0.2843, 0.0825, 0.8454], ["O", "4e", 0.3534, 0.6131, 0.5378], ["O", "4e", 0.422, 0.0651, 0.2219], ["O", "4e", 0.455, 0.5757, 0.8977]], "relaxed_in": "PBE0", "starting_structure": "a calculated one from the Materials Project", "before_relaxation": {"space_group": "P2_1/c", "cell": {"a": 7.662, "b": 5.101, "c": 15.563, "beta": 107.17}, "sites": [["Cu", "4e", 0.2339, 0.2418, 0.0778], ["Nb", "4e", 0.0171, 0.7404, 0.1649], ["Nb", "4e", 0.2486, 0.7458, 0.4241], ["Nb", "4e", 0.492, 0.2355, 0.3327], ["O", "4e", 0.0027, 0.067, 0.0993], ["O", "4e", 0.0844, 0.585, 0.784], ["O", "4e", 0.1484, 0.0722, 0.4522], ["O", "4e", 0.2338, 0.5978, 0.1534], ["O", "4e", 0.2803, 0.0804, 0.8453], ["O", "4e", 0.348, 0.5996, 0.5389], ["O", "4e", 0.4165, 0.0695, 0.2192], ["O", "4e", 0.4578, 0.5749, 0.9]]}}, "values": {"volume_Å3_per_atom": 11.75, "density_g_per_cm3": 5.54, "formation_energy_eV_per_atom": -2.456, "band_gap_eV": 2.84, "least_direct_gap_eV": 2.9, "magnetic_order": "none"}, "notes_on_the_results": {"notes": ["Relaxed CuNb₃O₈: space group P2_1/c, 48 atoms in the primitive cell, 11.75 Å³ per atom, 5.54 g/cm³", "Neighbours: Cu has 6 O (4 at 2.10 to 2.25 and 2 at 2.54 to 2.55 Å) [CuO₆ octahedron, uneven bonds, angles 70 to 113°; 2 more O at 3.06 to 3.13 Å]. Nb1 and Nb2 have 6 O (5 at 1.82 to 2.09 and 1 at 2.35 to 2.41 Å) [NbO₆ octahedron, uneven bonds, angles 73 to 105°]. Nb3 has 6 O at 1.84 to 2.15 Å [NbO₆ octahedron, uneven bonds, angles 77 to 107°]. O1 and O3 have 2 Nb at 1.89 to 2.03 Å and 1 Cu at 2.10 Å. O2 and O5 have 3 Nb (2 at 1.90 to 2.09 and 1 at 2.35 to 2.41 Å, the nearest two 133 to 134° apart). O4 and O6 have 2 Nb (1 at 1.82 and 1 at 2.10 to 2.15 Å) and 1 Cu at 2.19 to 2.25 Å. O7 and O8 have 2 Nb at 1.84 to 2.05 Å (135 to 139° apart) and 1 Cu at 2.54 to 2.55 Å. The shortest Nb–Nb distance is 3.27 Å and Cu–Nb 3.35 Å.", "Formation energy: −2.456 eV per atom, from fcc Cu (space group Fm-3m), bcc Nb (space group Im-3m) and O₂ molecules.", "Magnetism: no moments. No lower state with moments came from a search in r²SCAN, or from a start with high spins in PBE0.", "r²SCAN had relaxed the crystal to 11.56 Å³ per atom.", "Band gap (PBE0): 2.84 eV, indirect, from the zone-boundary point k = (0.5, 0.5, −0.5) to a point near k = (0, 0.3, 0). The least direct gap is 2.90 eV, at a point near k = (0.08, 0.3, −0.03). On this structure r²SCAN's gap is 0.97 eV, and its least direct gap is 1.02 eV. Here k is in the reciprocal axes of the conventional cell. PBE0 is meant for wide gaps. In our tests, those that it put under 5 eV were 0.5 eV too wide on average, though ZnO's and AgCl's were a little too narrow."]}, "run_times": {"this_calculation": ["The learned potential PET-MAD, first guess at the structure, which DFT may not use (48 atoms): 20 s on 4 vCPUs (Intel Xeon).", "r²SCAN single point, 6 runs (48 atoms): from 10 s (24 k-points, light settings) to 30 s (18 k-points) on 16 vCPUs (AMD EPYC), summing to 2.3 min.", "r²SCAN relaxation (48 atoms, 36 k-points, 7 steps): 29 s on 16 vCPUs (AMD EPYC).", "PBE0 single point, 3 runs (48 atoms): from 65 s (32 k-points) to 72 s (18 k-points) on 32 vCPUs (AMD EPYC), summing to 3.4 min.", "PBE0 single point, 2 runs (48 atoms, 18 k-points): 4.1 min and 5.7 min (spin-polarised) on 32 vCPUs.", "PBEsol+U single point (48 atoms, 6 k-points, spin-polarised): 45 s on 4 vCPUs (Intel Xeon).", "PBE0 relaxation (48 atoms, 18 k-points, 10 steps): 2.6 min on 32 vCPUs (AMD EPYC).", "r²SCAN single point with band energies, 3 runs (48 atoms, 40 k-points): from 19 s (bands at 34 k-points) to 3.0 min (bands at 102 k-points) on 16 vCPUs (AMD EPYC), summing to 4.3 min.", "PBE0 single point with band energies (48 atoms, 32 k-points, bands at 2 k-points): 2.3 min on 32 vCPUs (Intel Xeon).", "Together these used 12 vCPU-hours."]}}